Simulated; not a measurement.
{"formula": "KFeF4", "space_group": "Pnma", "property": "altermagnetism and spin splitting", "method": {"name": "r²SCAN+U (U = 2.5 eV on Fe)", "program": "dft", "known_error": "Its classing of a given order agreed with a second analysis for all 137 antiferromagnets in our tests, so it is as sure as the calculated order and structure."}, "notes": ["The remaining notes are on the crystal's structure and ground state.", "A measured crystal that otherwise matches it is reported with a distortion to a lower symmetry, which the calculated one lacks.", "In our tests on five chlorides and bromides, the gap in r²SCAN with a U was up to 1.5 eV too narrow. We have tested no fluoride, whose gap may be several eV too narrow.", "r²SCAN+U can choose the wrong magnetic order, or give one to a crystal that really has none."], "caution": "Some of these results are doubtful; see the notes after them.", "structure": {"cell": {"a": 12.212, "b": 7.606, "c": 7.793}, "sites": [["K", "4c", 0.0138, 0.25, 0.1241], ["K", "4c", 0.0276, 0.25, 0.6253], ["Fe", "8d", 0.248, 0.5008, 0.3745], ["F", "4c", 0.2828, 0.25, 0.3379], ["F", "4c", 0.2887, 0.25, 0.9113], ["F", "8d", 0.0967, 0.0468, 0.3656], ["F", "8d", 0.1011, 0.0496, 0.8841], ["F", "8d", 0.2463, 0.0408, 0.6245]], "relaxed_in": "r²SCAN+U (U = 2.5 eV on Fe)", "starting_structure": "a measured one from the Crystallography Open Database"}, "values": {"is_altermagnet": false, "largest_spin_moment_within_a_sphere_μB": 4.03, "best_other_order_less_best_altermagnet_meV_per_magnetic_atom": 0.0}, "ground_state": {"method": "r²SCAN+U", "program": "dft", "energy_above_hull_meV_per_atom": 0, "magnetic_order": "antiferromagnetic"}, "notes_on_the_results": {"notes": ["In the calculated order, spins are opposed in all of the Fe–Fe pairs at 3.79 Å and in all at 3.82 Å. The real crystal's pattern can be another.", "It isn't an altermagnet, since an inversion takes one spin's atoms to the other's, which makes the two spins' bands the same at every k-point. Of the orders that were searched, the best altermagnet lies within 0.5 meV per Fe of it, which is too close to rank. That compares the best order of each sort on the structure and k-points of the search's rougher runs, and so leaves out what each gains by relaxing. The two oppose about the same shares of the near pairs of spins, so a list of orders by those shares may show them as one.", "The remaining notes are on the crystal's structure and ground state.", "The crystal's relaxation began in space group Pmn2_1 with 48 atoms in the primitive cell, and ended within 0.03 Å of the higher symmetry of space group Pnma."]}}